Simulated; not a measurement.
{"series": "X–Cl + H₂O → X–OH + HCl (X is the site's own atom), at the dangling bond that H106 leaves in a stack of SiO₂ on Si(001) (model 3), and in stacks of the same bonding, by the channel's share of Ge", "what_changes": "the channel's share of Ge", "about": "These values are gathered from the members' own records, and the series may have further members that aren't given here. A pair of members is compared in the methods that have both. The methods disagree on it if two put it in opposite orders, each by more than any stated margin, and it's otherwise too close to tell if one is within that margin. Signs are counted likewise. A percentage is null where the mean size is within the margin. Agreement between methods doesn't show that they're right.", "quantities": [{"quantity": "the barrier from the start, in eV", "methods_and_checks": [{"for": ["25%: a dangling bond on Si, backed by two Si and one Ge (a centre of the Pb family), with Si₀.₇₅Ge₀.₂₅"], "about": "Plane-wave PAW DFT, with waves that fade out about a cutoff of 510 eV and end at 561, the one k-point (¼, ¼, ¼) and 0.01 eV of Gaussian smearing. A learned potential proposed each route, and r²SCAN and HSE06 each relaxed its ends and its elastic band, unless a member's note says otherwise. The other hybrids are single points on HSE06's path, and the other functionals on r²SCAN's. Each member has its own lowest route, so the partner atoms can differ, as well as what the series changes. A route has a start and an end. Each is this route's own local minimum, with the reactants or the products side by side, and their lowest form can lie well under it. A site alone was relaxed once from the clean stack's structure, with no search for lower forms. Against 10 measured activation energies of H₂'s reaction with dangling bonds and of the H's loss, with zero-point terms, HSE06 was 0.35 eV off on average (16% of their size). That missed our marks, but beat predicting no change between like cases. The others' mean misses were: HISS 0.36 eV (17%), r²SCAN 0.39 eV (18%). At the Si and Ge of a channel, its barriers counted from H₂ in the gas were on average 0.33 eV too low (21%), and its energies to free an H atom 0.48 eV too high (18%). Some of the measured barriers count from H₂ dissolved in the oxide, which could move that first error by 0.1 eV (6%) either way. Those are all in Si, SiGe, SiC or SiO₂, and no other material's, passivant's or step's energy was checked. On SiO₂ on strained Si₀.₇₅Ge₀.₂₅(001): The disorder of so small a cell leaves a built-in field of about 0.5 V/nm in the film, in HSE06, which shifts its levels with depth. The alloy's order has two planes of pure Si and two of half Ge in turn, which a trend with depth will follow. The three planes beside interface 2 have no Ge."}, {"for": ["50%: a dangling bond on Si, backed by two Si and one Ge (a centre of the Pb family), with Si₀.₅Ge₀.₅"], "about": "Plane-wave PAW DFT, with waves that fade out about a cutoff of 510 eV and end at 561, the one k-point (¼, ¼, ¼) and 0.01 eV of Gaussian smearing. A learned potential proposed each route, and r²SCAN and HSE06 each relaxed its ends and its elastic band, unless a member's note says otherwise. The other hybrids are single points on HSE06's path, and the other functionals on r²SCAN's. Each member has its own lowest route, so the partner atoms can differ, as well as what the series changes. A route has a start and an end. Each is this route's own local minimum, with the reactants or the products side by side, and their lowest form can lie well under it. A site alone was relaxed once from the clean stack's structure, with no search for lower forms. Against 10 measured activation energies of H₂'s reaction with dangling bonds and of the H's loss, with zero-point terms, HSE06 was 0.35 eV off on average (16% of their size). That missed our marks, but beat predicting no change between like cases. The others' mean misses were: HISS 0.36 eV (17%), r²SCAN 0.39 eV (18%). At the Si and Ge of a channel, its barriers counted from H₂ in the gas were on average 0.33 eV too low (21%), and its energies to free an H atom 0.48 eV too high (18%). Some of the measured barriers count from H₂ dissolved in the oxide, which could move that first error by 0.1 eV (6%) either way. Those are all in Si, SiGe, SiC or SiO₂, and no other material's, passivant's or step's energy was checked. On SiO₂ on strained Si₀.₅Ge₀.₅(001): The disorder of so small a cell leaves a built-in field of about 0.5 V/nm in the film, in HSE06, which shifts its levels with depth."}], "members": [{"member": "25%: a dangling bond on Si, backed by two Si and one Ge (a centre of the Pb family), with Si₀.₇₅Ge₀.₂₅", "HSE06": 0.66, "HISS": 0.72, "r²SCAN": 0.67, "r²SCAN+rVV10": 0.67, "RPBE": 0.63}, {"member": "50%: a dangling bond on Si, backed by two Si and one Ge (a centre of the Pb family), with Si₀.₅Ge₀.₅", "HSE06": 0.65, "HISS": 0.71, "r²SCAN": 0.67, "r²SCAN+rVV10": 0.67, "RPBE": 0.62}], "agreement": {"margin": 0.05, "all methods": {"on_each_member's_sign": {"agree": 2, "disagree": 0}, "on_each_pair's_order": {"agree": 0, "disagree": 0, "too_close_to_tell": 1}}, "HISS against HSE06": {"on_each_member's_sign": {"agree": 2, "disagree": 0}, "on_each_pair's_order": {"agree": 0, "disagree": 0, "too_close_to_tell": 1}, "mean_difference": 0.06, "mean_absolute_difference_as_percent_of_the_mean_size": 9.2, "mean_absolute_difference_in_changes_between_members_as_percent_of_their_mean_size": null}, "r²SCAN against HSE06": {"on_each_member's_sign": {"agree": 2, "disagree": 0}, "on_each_pair's_order": {"agree": 0, "disagree": 0, "too_close_to_tell": 1}, "mean_difference": 0.015, "mean_absolute_difference_as_percent_of_the_mean_size": 2.3, "mean_absolute_difference_in_changes_between_members_as_percent_of_their_mean_size": null}, "r²SCAN+rVV10 against HSE06": {"on_each_member's_sign": {"agree": 2, "disagree": 0}, "on_each_pair's_order": {"agree": 0, "disagree": 0, "too_close_to_tell": 1}, "mean_difference": 0.015, "mean_absolute_difference_as_percent_of_the_mean_size": 2.3, "mean_absolute_difference_in_changes_between_members_as_percent_of_their_mean_size": null}, "RPBE against HSE06": {"on_each_member's_sign": {"agree": 2, "disagree": 0}, "on_each_pair's_order": {"agree": 0, "disagree": 0, "too_close_to_tell": 1}, "mean_difference": -0.03, "mean_absolute_difference_as_percent_of_the_mean_size": 4.6, "mean_absolute_difference_in_changes_between_members_as_percent_of_their_mean_size": null}}}, {"quantity": "the reverse barrier, in eV", "methods_and_checks": [{"for": ["25%: a dangling bond on Si, backed by two Si and one Ge (a centre of the Pb family), with Si₀.₇₅Ge₀.₂₅"], "about": "Plane-wave PAW DFT, with waves that fade out about a cutoff of 510 eV and end at 561, the one k-point (¼, ¼, ¼) and 0.01 eV of Gaussian smearing. A learned potential proposed each route, and r²SCAN and HSE06 each relaxed its ends and its elastic band, unless a member's note says otherwise. The other hybrids are single points on HSE06's path, and the other functionals on r²SCAN's. Each member has its own lowest route, so the partner atoms can differ, as well as what the series changes. A route has a start and an end. Each is this route's own local minimum, with the reactants or the products side by side, and their lowest form can lie well under it. A site alone was relaxed once from the clean stack's structure, with no search for lower forms. Against 10 measured activation energies of H₂'s reaction with dangling bonds and of the H's loss, with zero-point terms, HSE06 was 0.35 eV off on average (16% of their size). That missed our marks, but beat predicting no change between like cases. The others' mean misses were: HISS 0.36 eV (17%), r²SCAN 0.39 eV (18%). At the Si and Ge of a channel, its barriers counted from H₂ in the gas were on average 0.33 eV too low (21%), and its energies to free an H atom 0.48 eV too high (18%). Some of the measured barriers count from H₂ dissolved in the oxide, which could move that first error by 0.1 eV (6%) either way. Those are all in Si, SiGe, SiC or SiO₂, and no other material's, passivant's or step's energy was checked. On SiO₂ on strained Si₀.₇₅Ge₀.₂₅(001): The disorder of so small a cell leaves a built-in field of about 0.5 V/nm in the film, in HSE06, which shifts its levels with depth. The alloy's order has two planes of pure Si and two of half Ge in turn, which a trend with depth will follow. The three planes beside interface 2 have no Ge."}, {"for": ["50%: a dangling bond on Si, backed by two Si and one Ge (a centre of the Pb family), with Si₀.₅Ge₀.₅"], "about": "Plane-wave PAW DFT, with waves that fade out about a cutoff of 510 eV and end at 561, the one k-point (¼, ¼, ¼) and 0.01 eV of Gaussian smearing. A learned potential proposed each route, and r²SCAN and HSE06 each relaxed its ends and its elastic band, unless a member's note says otherwise. The other hybrids are single points on HSE06's path, and the other functionals on r²SCAN's. Each member has its own lowest route, so the partner atoms can differ, as well as what the series changes. A route has a start and an end. Each is this route's own local minimum, with the reactants or the products side by side, and their lowest form can lie well under it. A site alone was relaxed once from the clean stack's structure, with no search for lower forms. Against 10 measured activation energies of H₂'s reaction with dangling bonds and of the H's loss, with zero-point terms, HSE06 was 0.35 eV off on average (16% of their size). That missed our marks, but beat predicting no change between like cases. The others' mean misses were: HISS 0.36 eV (17%), r²SCAN 0.39 eV (18%). At the Si and Ge of a channel, its barriers counted from H₂ in the gas were on average 0.33 eV too low (21%), and its energies to free an H atom 0.48 eV too high (18%). Some of the measured barriers count from H₂ dissolved in the oxide, which could move that first error by 0.1 eV (6%) either way. Those are all in Si, SiGe, SiC or SiO₂, and no other material's, passivant's or step's energy was checked. On SiO₂ on strained Si₀.₅Ge₀.₅(001): The disorder of so small a cell leaves a built-in field of about 0.5 V/nm in the film, in HSE06, which shifts its levels with depth."}], "members": [{"member": "25%: a dangling bond on Si, backed by two Si and one Ge (a centre of the Pb family), with Si₀.₇₅Ge₀.₂₅", "HSE06": 0.19, "HISS": 0.27, "r²SCAN": 0.2, "r²SCAN+rVV10": 0.18, "RPBE": 0.12}, {"member": "50%: a dangling bond on Si, backed by two Si and one Ge (a centre of the Pb family), with Si₀.₅Ge₀.₅", "HSE06": 0.19, "HISS": 0.27, "r²SCAN": 0.21, "r²SCAN+rVV10": 0.19, "RPBE": 0.13}], "agreement": {"margin": 0.05, "all methods": {"on_each_member's_sign": {"agree": 2, "disagree": 0}, "on_each_pair's_order": {"agree": 0, "disagree": 0, "too_close_to_tell": 1}}, "HISS against HSE06": {"on_each_member's_sign": {"agree": 2, "disagree": 0}, "on_each_pair's_order": {"agree": 0, "disagree": 0, "too_close_to_tell": 1}, "mean_difference": 0.08, "mean_absolute_difference_as_percent_of_the_mean_size": 42.1, "mean_absolute_difference_in_changes_between_members_as_percent_of_their_mean_size": null}, "r²SCAN against HSE06": {"on_each_member's_sign": {"agree": 2, "disagree": 0}, "on_each_pair's_order": {"agree": 0, "disagree": 0, "too_close_to_tell": 1}, "mean_difference": 0.015, "mean_absolute_difference_as_percent_of_the_mean_size": 7.9, "mean_absolute_difference_in_changes_between_members_as_percent_of_their_mean_size": null}, "r²SCAN+rVV10 against HSE06": {"on_each_member's_sign": {"agree": 2, "disagree": 0}, "on_each_pair's_order": {"agree": 0, "disagree": 0, "too_close_to_tell": 1}, "mean_difference": -0.005, "mean_absolute_difference_as_percent_of_the_mean_size": 2.6, "mean_absolute_difference_in_changes_between_members_as_percent_of_their_mean_size": null}, "RPBE against HSE06": {"on_each_member's_sign": {"agree": 2, "disagree": 0}, "on_each_pair's_order": {"agree": 0, "disagree": 0, "too_close_to_tell": 1}, "mean_difference": -0.065, "mean_absolute_difference_as_percent_of_the_mean_size": 34.2, "mean_absolute_difference_in_changes_between_members_as_percent_of_their_mean_size": null}}}, {"quantity": "the reaction energy, in eV", "methods_and_checks": [{"for": ["25%: a dangling bond on Si, backed by two Si and one Ge (a centre of the Pb family), with Si₀.₇₅Ge₀.₂₅"], "about": "Plane-wave PAW DFT, with waves that fade out about a cutoff of 510 eV and end at 561, the one k-point (¼, ¼, ¼) and 0.01 eV of Gaussian smearing. A learned potential proposed each route, and r²SCAN and HSE06 each relaxed its ends and its elastic band, unless a member's note says otherwise. The other hybrids are single points on HSE06's path, and the other functionals on r²SCAN's. Each member has its own lowest route, so the partner atoms can differ, as well as what the series changes. A route has a start and an end. Each is this route's own local minimum, with the reactants or the products side by side, and their lowest form can lie well under it. A site alone was relaxed once from the clean stack's structure, with no search for lower forms. Against 10 measured activation energies of H₂'s reaction with dangling bonds and of the H's loss, with zero-point terms, HSE06 was 0.35 eV off on average (16% of their size). That missed our marks, but beat predicting no change between like cases. The others' mean misses were: HISS 0.36 eV (17%), r²SCAN 0.39 eV (18%). At the Si and Ge of a channel, its barriers counted from H₂ in the gas were on average 0.33 eV too low (21%), and its energies to free an H atom 0.48 eV too high (18%). Some of the measured barriers count from H₂ dissolved in the oxide, which could move that first error by 0.1 eV (6%) either way. Those are all in Si, SiGe, SiC or SiO₂, and no other material's, passivant's or step's energy was checked. On SiO₂ on strained Si₀.₇₅Ge₀.₂₅(001): The disorder of so small a cell leaves a built-in field of about 0.5 V/nm in the film, in HSE06, which shifts its levels with depth. The alloy's order has two planes of pure Si and two of half Ge in turn, which a trend with depth will follow. The three planes beside interface 2 have no Ge."}, {"for": ["50%: a dangling bond on Si, backed by two Si and one Ge (a centre of the Pb family), with Si₀.₅Ge₀.₅"], "about": "Plane-wave PAW DFT, with waves that fade out about a cutoff of 510 eV and end at 561, the one k-point (¼, ¼, ¼) and 0.01 eV of Gaussian smearing. A learned potential proposed each route, and r²SCAN and HSE06 each relaxed its ends and its elastic band, unless a member's note says otherwise. The other hybrids are single points on HSE06's path, and the other functionals on r²SCAN's. Each member has its own lowest route, so the partner atoms can differ, as well as what the series changes. A route has a start and an end. Each is this route's own local minimum, with the reactants or the products side by side, and their lowest form can lie well under it. A site alone was relaxed once from the clean stack's structure, with no search for lower forms. Against 10 measured activation energies of H₂'s reaction with dangling bonds and of the H's loss, with zero-point terms, HSE06 was 0.35 eV off on average (16% of their size). That missed our marks, but beat predicting no change between like cases. The others' mean misses were: HISS 0.36 eV (17%), r²SCAN 0.39 eV (18%). At the Si and Ge of a channel, its barriers counted from H₂ in the gas were on average 0.33 eV too low (21%), and its energies to free an H atom 0.48 eV too high (18%). Some of the measured barriers count from H₂ dissolved in the oxide, which could move that first error by 0.1 eV (6%) either way. Those are all in Si, SiGe, SiC or SiO₂, and no other material's, passivant's or step's energy was checked. On SiO₂ on strained Si₀.₅Ge₀.₅(001): The disorder of so small a cell leaves a built-in field of about 0.5 V/nm in the film, in HSE06, which shifts its levels with depth."}], "members": [{"member": "25%: a dangling bond on Si, backed by two Si and one Ge (a centre of the Pb family), with Si₀.₇₅Ge₀.₂₅", "HSE06": 0.47, "HISS": 0.45, "r²SCAN": 0.48, "r²SCAN+rVV10": 0.49, "RPBE": 0.51}, {"member": "50%: a dangling bond on Si, backed by two Si and one Ge (a centre of the Pb family), with Si₀.₅Ge₀.₅", "HSE06": 0.45, "HISS": 0.43, "r²SCAN": 0.46, "r²SCAN+rVV10": 0.48, "RPBE": 0.49}], "agreement": {"margin": 0.05, "all methods": {"on_each_member's_sign": {"agree": 2, "disagree": 0}, "on_each_pair's_order": {"agree": 0, "disagree": 0, "too_close_to_tell": 1}}, "HISS against HSE06": {"on_each_member's_sign": {"agree": 2, "disagree": 0}, "on_each_pair's_order": {"agree": 0, "disagree": 0, "too_close_to_tell": 1}, "mean_difference": -0.02, "mean_absolute_difference_as_percent_of_the_mean_size": 4.3, "mean_absolute_difference_in_changes_between_members_as_percent_of_their_mean_size": null}, "r²SCAN against HSE06": {"on_each_member's_sign": {"agree": 2, "disagree": 0}, "on_each_pair's_order": {"agree": 0, "disagree": 0, "too_close_to_tell": 1}, "mean_difference": 0.01, "mean_absolute_difference_as_percent_of_the_mean_size": 2.2, "mean_absolute_difference_in_changes_between_members_as_percent_of_their_mean_size": null}, "r²SCAN+rVV10 against HSE06": {"on_each_member's_sign": {"agree": 2, "disagree": 0}, "on_each_pair's_order": {"agree": 0, "disagree": 0, "too_close_to_tell": 1}, "mean_difference": 0.025, "mean_absolute_difference_as_percent_of_the_mean_size": 5.4, "mean_absolute_difference_in_changes_between_members_as_percent_of_their_mean_size": null}, "RPBE against HSE06": {"on_each_member's_sign": {"agree": 2, "disagree": 0}, "on_each_pair's_order": {"agree": 0, "disagree": 0, "too_close_to_tell": 1}, "mean_difference": 0.04, "mean_absolute_difference_as_percent_of_the_mean_size": 8.7, "mean_absolute_difference_in_changes_between_members_as_percent_of_their_mean_size": null}}}, {"quantity": "the top's height over the separated reactants, with the site neutral, any molecule in the gas and any carrier at the band edge of the material that each member names, in eV", "methods_and_checks": [{"for": ["25%: a dangling bond on Si, backed by two Si and one Ge (a centre of the Pb family), with Si₀.₇₅Ge₀.₂₅"], "about": "Plane-wave PAW DFT, with waves that fade out about a cutoff of 510 eV and end at 561, the one k-point (¼, ¼, ¼) and 0.01 eV of Gaussian smearing. A learned potential proposed each route, and r²SCAN and HSE06 each relaxed its ends and its elastic band, unless a member's note says otherwise. The other hybrids are single points on HSE06's path, and the other functionals on r²SCAN's. Each member has its own lowest route, so the partner atoms can differ, as well as what the series changes. A route has a start and an end. Each is this route's own local minimum, with the reactants or the products side by side, and their lowest form can lie well under it. A site alone was relaxed once from the clean stack's structure, with no search for lower forms. Against 10 measured activation energies of H₂'s reaction with dangling bonds and of the H's loss, with zero-point terms, HSE06 was 0.35 eV off on average (16% of their size). That missed our marks, but beat predicting no change between like cases. The others' mean misses were: HISS 0.36 eV (17%), r²SCAN 0.39 eV (18%). At the Si and Ge of a channel, its barriers counted from H₂ in the gas were on average 0.33 eV too low (21%), and its energies to free an H atom 0.48 eV too high (18%). Some of the measured barriers count from H₂ dissolved in the oxide, which could move that first error by 0.1 eV (6%) either way. Those are all in Si, SiGe, SiC or SiO₂, and no other material's, passivant's or step's energy was checked. On SiO₂ on strained Si₀.₇₅Ge₀.₂₅(001): The disorder of so small a cell leaves a built-in field of about 0.5 V/nm in the film, in HSE06, which shifts its levels with depth. The alloy's order has two planes of pure Si and two of half Ge in turn, which a trend with depth will follow. The three planes beside interface 2 have no Ge."}, {"for": ["50%: a dangling bond on Si, backed by two Si and one Ge (a centre of the Pb family), with Si₀.₅Ge₀.₅"], "about": "Plane-wave PAW DFT, with waves that fade out about a cutoff of 510 eV and end at 561, the one k-point (¼, ¼, ¼) and 0.01 eV of Gaussian smearing. A learned potential proposed each route, and r²SCAN and HSE06 each relaxed its ends and its elastic band, unless a member's note says otherwise. The other hybrids are single points on HSE06's path, and the other functionals on r²SCAN's. Each member has its own lowest route, so the partner atoms can differ, as well as what the series changes. A route has a start and an end. Each is this route's own local minimum, with the reactants or the products side by side, and their lowest form can lie well under it. A site alone was relaxed once from the clean stack's structure, with no search for lower forms. Against 10 measured activation energies of H₂'s reaction with dangling bonds and of the H's loss, with zero-point terms, HSE06 was 0.35 eV off on average (16% of their size). That missed our marks, but beat predicting no change between like cases. The others' mean misses were: HISS 0.36 eV (17%), r²SCAN 0.39 eV (18%). At the Si and Ge of a channel, its barriers counted from H₂ in the gas were on average 0.33 eV too low (21%), and its energies to free an H atom 0.48 eV too high (18%). Some of the measured barriers count from H₂ dissolved in the oxide, which could move that first error by 0.1 eV (6%) either way. Those are all in Si, SiGe, SiC or SiO₂, and no other material's, passivant's or step's energy was checked. On SiO₂ on strained Si₀.₅Ge₀.₅(001): The disorder of so small a cell leaves a built-in field of about 0.5 V/nm in the film, in HSE06, which shifts its levels with depth."}], "members": [{"member": "25%: a dangling bond on Si, backed by two Si and one Ge (a centre of the Pb family), with Si₀.₇₅Ge₀.₂₅", "HSE06": 1.0, "HISS": 1.0, "r²SCAN": 0.76, "r²SCAN+rVV10": 0.53, "RPBE": 1.47}, {"member": "50%: a dangling bond on Si, backed by two Si and one Ge (a centre of the Pb family), with Si₀.₅Ge₀.₅", "HSE06": 0.99, "HISS": 0.99, "r²SCAN": 0.75, "r²SCAN+rVV10": 0.52, "RPBE": 1.46}], "agreement": {"margin": 0.05, "all methods": {"on_each_member's_sign": {"agree": 2, "disagree": 0}, "on_each_pair's_order": {"agree": 0, "disagree": 0, "too_close_to_tell": 1}}, "HISS against HSE06": {"on_each_member's_sign": {"agree": 2, "disagree": 0}, "on_each_pair's_order": {"agree": 0, "disagree": 0, "too_close_to_tell": 1}, "mean_difference": 0.0, "mean_absolute_difference_as_percent_of_the_mean_size": 0.0, "mean_absolute_difference_in_changes_between_members_as_percent_of_their_mean_size": null}, "r²SCAN against HSE06": {"on_each_member's_sign": {"agree": 2, "disagree": 0}, "on_each_pair's_order": {"agree": 0, "disagree": 0, "too_close_to_tell": 1}, "mean_difference": -0.24, "mean_absolute_difference_as_percent_of_the_mean_size": 24.1, "mean_absolute_difference_in_changes_between_members_as_percent_of_their_mean_size": null}, "r²SCAN+rVV10 against HSE06": {"on_each_member's_sign": {"agree": 2, "disagree": 0}, "on_each_pair's_order": {"agree": 0, "disagree": 0, "too_close_to_tell": 1}, "mean_difference": -0.47, "mean_absolute_difference_as_percent_of_the_mean_size": 47.2, "mean_absolute_difference_in_changes_between_members_as_percent_of_their_mean_size": null}, "RPBE against HSE06": {"on_each_member's_sign": {"agree": 2, "disagree": 0}, "on_each_pair's_order": {"agree": 0, "disagree": 0, "too_close_to_tell": 1}, "mean_difference": 0.47, "mean_absolute_difference_as_percent_of_the_mean_size": 47.2, "mean_absolute_difference_in_changes_between_members_as_percent_of_their_mean_size": null}}}]}